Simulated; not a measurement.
{"formula": "Te3Br", "space_group": "P-1", "property": "Bader charges", "method": {"name": "r²SCAN+rVV10, with Bader's analysis of the density", "program": "our DFT code", "known_error": "In our tests on over 100 crystals, our DFT code's and VASP's mean charges of an element differed by 0.01 e in the median, and by about 0.3 e at most, in perchlorates, where our DFT code's match a calculation with all the electrons."}, "notes": ["Sites are numbered by element in the order of the structure's list, and are given only where an element's atoms differ by 0.05 e or more.", "A Bader charge is not an oxidation state: in a salt it's usually smaller, and in an alloy it also counts how the atoms share the space.", "Our own script averages the atoms' charges, and gives any maximum of the density on a bond between two like atoms of a non-metal or metalloid to those atoms.", "The values leave out spin–orbit coupling.", "The remaining notes are on the crystal's structure and ground state.", "Without spin–orbit coupling, a narrow gap in r²SCAN+rVV10 of a compound of Sb, Te, Hg or Tl can be too wide as well as too narrow."], "structure": {"cell": {"a": 6.759, "b": 6.854, "c": 6.875, "alpha": 105.78, "beta": 93.8, "gamma": 103.71}, "sites": [["Te", "2i", 0.0315, 0.161, 0.4031], ["Te", "2i", 0.3255, 0.6946, 0.425], ["Te", "2i", 0.3194, 0.4764, 0.7193], ["Br", "2i", 0.3286, 0.1696, 0.9568]], "relaxed_in": "r²SCAN+rVV10", "starting_structure": "a calculated one from the Alexandria database"}, "values": {"mean_charges_e": {"Te": 0.18, "Br": -0.54}, "charges_of_unlike_sites_e": {"Te1": 0.17, "Te2": 0.04, "Te3": 0.33}, "mean_basin_volumes_Å3": {"Te": 35.1, "Br": 37.8}}, "ground_state": {"method": "r²SCAN+rVV10", "program": "our DFT code", "energy_above_hull_meV_per_atom": 43, "magnetic_order": "none"}, "notes_on_the_results": {"notes": ["The basins leave out 3% of the cell, where the density is under 0.001 electrons per bohr³."]}, "run_times": {"this_property": ["Our DFT code, r²SCAN+rVV10 single point with Bader charges (8 atoms, 144 k-points): 14 s on 16 vCPUs (Intel Xeon)."]}}